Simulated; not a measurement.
{"formula": "Mg2TiIr5B2", "space_group": "P4/mbm", "property": "pair of antisites", "of": {"defect": "Mg and Ti on each other's sites", "charge": 0}, "method": {"name": "r²SCAN supercell, relaxed in a fixed cell", "program": "dft", "known_error": "It wasn't checked against measurement; in our tests larger cells changed it by up to 0.52 eV, and may change it by more where the two atoms aren't neighbours or leave their sites."}, "notes": ["Two nearby atoms of unlike elements, from among B, Ir, Mg and Ti, were exchanged in a supercell of 80 atoms that repeats every 11.1 Å, and all atoms were relaxed in the fixed cell.", "An element's sites are numbered in the order in which the structure lists them.", "The values leave out spin–orbit coupling."], "values": {"energy_to_exchange_two_nearby_atoms_eV": 0.16}, "structure": {"cell": {"a": 9.458, "c": 2.947}, "sites": [["Mg", "4g", 0.1771, 0.6771, 0], ["Ti", "2a", 0, 0, 0], ["Ir", "2c", 0, 0.5, 0.5], ["Ir", "8j", 0.071, 0.2164, 0.5], ["B", "4g", 0.3763, 0.8763, 0]], "relaxed_in": "r²SCAN", "starting_structure": "a calculated one from the Materials Project"}, "ground_state": {"method": "r²SCAN", "program": "dft", "energy_above_hull_meV_per_atom": 8, "magnetic_order": "none"}, "notes_on_the_results": {"notes": ["The cheapest pair that stays exchanged is Mg–Ti (3.48 Å), whose exchange takes 0.16 eV.", "The mean distance to the atoms that were nearest to each site goes from 2.87 to 2.85 Å with Ti on Mg's site (2 Mg, 10 Ir and 3 B, which end at 2.66 to 2.99 Å) and from 2.61 to 2.64 Å with Mg on Ti's site (8 Ir).", "A learned potential (PET-OMat) gave DFT its first guesses, and found no other low minimum by pushing the atoms around this pair, leaving aside any in which it goes back. Also relaxed: B–Mg (2.66 Å), 7.03 eV higher; B–Ir2 (4.52 Å), 7.07 eV higher; B–Ir2 (4.57 Å), 7.60 eV higher. Part of that comparison is only on the relaxation's coarser k-points. B–Ir2 (2.17 Å), B–Ir1 (2.22 Å) and B–Ir2 (4.70 Å) don't count, since on relaxing one of the two atoms goes back to its own site, or to another site of its element, or a like atom takes the site that it left. Further pairs were relaxed only with that potential, which puts Ir2–Ti (2.61 Å), Ir1–Ti (4.95 Å), Ir1–Mg (2.79 Å) and 6 more higher, though it can misrank them."]}, "run_times": {"this_property": ["The learned potential PET-OMat, relaxations of a supercell with an antisite pair, 2 runs (80 atoms): 42 s (11 defect positions) and 96 s (5 defect positions) on 16 vCPUs (AMD EPYC).", "r²SCAN relaxation in a fixed cell, 10 runs (80 atoms, 3×3×3 k-mesh): from 93 s (4 steps) to 7.7 min (16 steps) on 16 vCPUs (AMD EPYC), summing to 32 min.", "r²SCAN single point, 19 runs: from 16 s (20 atoms, 576 k-points) to 8.1 min (80 atoms, 144 k-points) on 16 vCPUs, summing to 62 min.", "r²SCAN single point (20 atoms, 108 k-points): 20 s on 4 vCPUs (AMD EPYC).", "Together these used 26 vCPU-hours.", "Its runs, timed or not, include those on the perfect crystal."]}}